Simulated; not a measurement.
{"formula": "LiCaAlH6", "space_group": "P-31c", "property": "band gap", "method": {"name": "HSE06, without phonons or spin–orbit coupling, but for the values that name the coupling", "program": "dft", "known_error": "In our tests on 150 semiconductors to which it gave 1 to 4 eV, HSE06 missed the measured gap by 0.3 eV on average, and was up to about 1 eV too narrow in ionic ones."}, "notes": ["HSE06's band edges were sought on its k-mesh, at points where the ground state's bands lie at or near their edges, and where its own levels pointed to a narrower gap. So a place that symmetry doesn't fix is usually taken from those bands, and is only rough.", "Coordinates of k are in the reciprocal axes of the conventional cell."], "structure": {"cell": {"a": 4.795, "c": 9.342}, "sites": [["Li", "2c", "1/3", "2/3", 0.25], ["Ca", "2b", 0, 0, 0], ["Al", "2d", "2/3", "1/3", 0.25], ["H", "12i", 0.026, 0.3835, 0.6436]], "relaxed_in": "r²SCAN", "starting_structure": "a calculated one from the Alexandria database"}, "values": {"band_gap_eV": 3.91, "gap_type": "indirect", "valence_top_at": "near k = (0.67, −0.33, 0.06)", "conduction_bottom_at": "Γ", "least_direct_gap_eV": 4.06, "least_direct_gap_at": "Γ", "band_gap_with_spin_orbit_eV": 3.91}, "ground_state": {"method": "r²SCAN", "program": "dft", "energy_above_hull_meV_per_atom": 10, "band_gap_eV": 3.27, "magnetic_order": "none"}, "notes_on_the_results": {"notes": ["Spin–orbit coupling doesn't change the gap in r²SCAN on this structure, and so is taken not to change HSE06's."]}, "run_times": {"this_property": ["HSE06 single point with band energies (18 atoms, 32 k-points, bands at 2 k-points): 10 s on 16 vCPUs (Intel Xeon).", "r²SCAN+SOC single point with band energies (18 atoms, 75 k-points, with a search for the band edges over many further k-points): 3 s on 16 vCPUs (AMD EPYC).", "Together these used 3.5 vCPU-minutes.", "Of these, the runs added for a study of the band edges with spin–orbit coupling (methods run: r²SCAN+SOC) used 48 vCPU-seconds.", "A calculation may also rest on runs that weren't added for it."]}}